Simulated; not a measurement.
{"formula": "La2Ni9Zn", "space_group": "Cmmm", "property": "orbital make-up of the electronic states", "method": {"name": "r²SCAN, with Löwdin's projections of the states", "program": "our DFT code", "known_error": "In our tests on 61 crystals, our DFT code and VASP agreed within 0.05 eV on a centre and 1 point on a share nine times in ten, but another choice of orbitals often changes a share by 10 to 60% of itself, and typically moves a centre by 0.1 eV, or by 0.3 for an early metal's d and 0.7 for a metal's p."}, "notes": ["Our DFT code projects the states on free atoms' orbitals, made orthogonal by Löwdin's method, and our own script averages over energy, so counts and shares are approximate.", "A shell's centre is the mean energy of the middle 80% of its filled states, over all its element's atoms, and its marks are the means around their 10% and 90% points. Its count includes its share of the bonds, so a formally empty shell has one too.", "In our tests against measurement (in arXiv:1505.05245 and arXiv:2007.11150), r²SCAN put the d states of Zn and Cd 1.6 to 3.2 eV too high.", "Energies are from the Fermi level, and states are counted down to −12 eV, or −17 for La 5d and Zn 3d. A shell may have gaps between its marks, so its centre is a mean and needn't be a level. Weight in a distant band can pull a mark far out, and the centre too.", "Densities of states are of both spins, and are converged to about 5%, except beside narrow peaks and in dips. Those at the Fermi level are averaged over about 0.1 eV, so beside a steep edge they take in its tail.", "The rest of the states lies in shells that aren't named, such as most elements' outer s, or in no orbital, as between the atoms. Most metals' empty p shells aren't projected on, so their neighbours' counts and shares take in part of that weight.", "The d shell of La is wide enough to take in part of the neighbours' states, so its weight in the filled states and at the Fermi level can be too high.", "The f shell of La is empty in the free atom, so its count is mixed in from other states, and its weight in the filled states and at the Fermi level depends much on the projection.", "The remaining notes are on the crystal's structure and ground state.", "r²SCAN can give a metal moments that are too large, or that the real one lacks, and can choose the wrong order."], "caution": "The crystal's structure or ground state is in some doubt; see the notes after the results.", "structure": {"cell": {"a": 4.972, "b": 8.628, "c": 7.964}, "sites": [["La", "4k", 0, 0, 0.2397], ["Ni", "2b", 0.5, 0, 0], ["Ni", "4e", 0.25, 0.25, 0], ["Ni", "4f", 0.25, 0.25, 0.5], ["Ni", "8n", 0, 0.3276, 0.2484], ["Zn", "2c", 0.5, 0, 0.5]], "relaxed_in": "r²SCAN", "starting_structure": "a guess, made by putting other elements into another crystal's structure, and relaxing or resizing it with learned potentials"}, "values": {"filled_shells": {"La 5d": {"electrons_per_atom": 2.6, "centre_eV": -2.86, "lower_mark_eV": -5.3, "upper_mark_eV": -0.8}, "La 4f": {"electrons_per_atom": 0.3, "centre_eV": -1.8, "lower_mark_eV": -3.5, "upper_mark_eV": -0.5}, "Ni 3d": {"electrons_per_atom": 8.9, "centre_eV": -1.78, "lower_mark_eV": -3.3, "upper_mark_eV": -0.6}, "Zn 3d": {"electrons_per_atom": 9.9, "centre_eV": -7.35, "lower_mark_eV": -7.5, "upper_mark_eV": -7.1}}, "states_at_the_fermi_level_per_eV_per_atom": 0.71, "mean_states_per_eV_per_atom_in_ranges_from_the_fermi_level": {"−1.5 to 0 eV": 2.05, "−0.3 to 0 eV": 0.81, "0 to 0.3 eV": 0.69, "0 to 1.5 eV": 0.57}, "shares_at_the_fermi_level_percent": {"Ni 3d": 76, "La 5d": 8, "La 4f": 1, "the rest": 15}, "states_at_the_fermi_level_per_eV_per_atom_of_its_element": {"La 5d": 0.33, "La 4f": 0.046, "Ni 3d": 0.72, "Zn 3d": 0.018}}, "ground_state": {"method": "r²SCAN", "program": "our DFT code", "energy_above_hull_meV_per_atom": 6, "magnetic_order": "ferromagnetic", "kind_of_order_is_decided_in_this_method": false}, "notes_on_the_results": {"notes": ["Within 1.5 eV of the Fermi level the density of states, per eV and atom and averaged over about 0.1 eV, is highest (3.23) at −0.80 eV. Within 1.5 eV of the Fermi level it is lowest (0.34) at +0.65 eV.", "The remaining notes are on the crystal's structure and ground state.", "The magnetic order is undecided, since the lowest states are too close to rank with confidence."]}, "run_times": {"this_property": ["Our DFT code, r²SCAN single point with density of states (12 atoms, 320 k-points, 2,025-point k-mesh for the density of states, spin-polarised): 78 s on 16 vCPUs (AMD EPYC)."]}}